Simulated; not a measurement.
{"formula": "Zr2Mn3Ga", "space_group": "P6_3/mmc", "property": "relaxed structure and formation energy", "method": {"name": "r²SCAN", "program": "dft", "known_error": "On magnetic metals in our tests, it missed measured formation enthalpies by 0.08 eV per atom and volumes by 2% on average. Its competing phases and elements may have used any of our builds. Put on one zero, their energies agreed within 0.13 meV per atom in nine of ten, but about one magnetic run in fifty ended in another state."}, "notes": ["A learned potential took the relaxation's first steps, and DFT finished it. No distortion of lower symmetry was looked for, except any that an order of spins or orbitals brings, so the crystal may be unstable against one.", "The hull is built from a list of measured and predicted phases of these elements, in the same method. Most of those were relaxed by a learned potential and then loosely by DFT, which in a few left the potential's cell as it was.", "In our tests the cohesive energies of 22 transition metals missed by 0.4 eV per atom on average, and a compound carries its elements' errors in proportion.", "The states at the Fermi level are averaged over about 0.1 eV.", "The formation energy is relative to ω-Zr (lower in r²SCAN than its usual form), antiferromagnetic δ-Mn (lower in r²SCAN than its usual form) and α-Ga.", "Our list of phases has no other structure of this formula, so none was compared.", "A non-collinear magnetic order, of which none was calculated, may be lower.", "r²SCAN can give a metal moments that are too large, or that the real one lacks, and can choose the wrong order.", "r²SCAN's large moments on Mn made several metals' volumes over 5% too large in our tests."], "caution": "Some of these results are doubtful; see the notes after them.", "values": {"formation_energy_eV_per_atom": -0.322, "energy_above_hull_meV_per_atom": 5, "cohesive_energy_eV_per_atom": 4.31, "band_gap_eV": 0.0, "states_at_fermi_level_per_eV_per_atom": 0.75, "unenhanced_sommerfeld_coefficient_mJ_per_K2_per_mol_of_atoms": 1.78, "density_g_per_cm3": 6.79, "volume_Å3_per_atom": 17.0, "magnetic_order": "antiferromagnetic", "kind_of_order_is_decided_in_this_method": true, "net_moment_μB_per_formula_unit": 0.0, "dimensions_of_bonding": 3, "is_polar": false, "nearest_neighbours_Å": {"Mn–Mn": 2.6, "Mn–Ga": 2.61, "Zr–Mn": 2.95}, "neighbours": {"Zr": "9 Mn (3 at 2.95 and 6 at 3.12 Å), 3 Ga at 3.09 Å and 4 Zr (3 at 3.19 and 1 at 3.31 Å)", "Mn": "4 Mn (2 at 2.60 and 2 at 2.70 Å), 2 Ga at 2.61 Å and 6 Zr (2 at 2.95 and 4 at 3.12 Å) [icosahedron]", "Ga": "6 Mn at 2.61 Å and 6 Zr at 3.09 Å [icosahedron]"}, "lowest_mixture_of_other_formulas": [{"formula": "ZrMn2", "space_group": "P6_3/mmc", "share_of_atoms": 0.5, "formation_energy_eV_per_atom": -0.171, "structure_is_from": "the Materials Project"}, {"formula": "ZrGa", "space_group": "I4_1/amd", "share_of_atoms": 0.333, "formation_energy_eV_per_atom": -0.724, "structure_is_from": "the Materials Project"}, {"formula": "Mn", "share_of_atoms": 0.167}], "energy_above_that_mixture_meV_per_atom": 5}, "structure": {"cell": {"a": 5.298, "c": 8.395}, "sites": [["Zr", "4f", "1/3", "2/3", 0.053], ["Mn", "6h", 0.8303, 0.6606, 0.25], ["Ga", "2a", 0, 0, 0]], "relaxed_in": "r²SCAN", "before_relaxation": {"source": "a guess, made by putting other elements into another crystal's structure, and relaxing or resizing it with learned potentials", "space_group": "P6_3/mmc", "cell": {"a": 5.247, "c": 8.449}, "sites": [["Zr", "4f", "1/3", "2/3", 0.0598], ["Mn", "6h", 0.8279, 0.6558, 0.25], ["Ga", "2a", 0, 0, 0]]}}, "notes_on_the_results": {"notes": ["The relaxed crystal is itself among the listed phases, one built by analogy with a form of Zr₂Fe₃Ga.", "In its magnetic order, a distortion strains the crystal by up to 0.2% and shifts atoms by up to 0.05 Å, which is averaged out in the structure that is given."]}, "run_times": {"relaxation_and_ground_state": ["The learned potential PET-OMat, first guess at the structure, which DFT may not use (12 atoms): 10 s on 4 vCPUs (Intel Xeon).", "r²SCAN single point, 2 runs (12 atoms, spin-polarised): 19 s (75 k-points) and 44 s (320 k-points, light settings) on 4 vCPUs (AMD EPYC).", "r²SCAN relaxation, 7 runs (spin-polarised): from 13 s (12 atoms, 245 k-points, 4 steps) to 42 s (12 atoms, 245 k-points, 8 steps) on 16 vCPUs, summing to 3.9 min.", "r²SCAN single point, 3 runs (12 atoms, spin-polarised, light settings): from 19 s to 27 s (both of those: 320 k-points) on 4 vCPUs (AMD EPYC), summing to 68 s.", "r²SCAN single point, 15 runs (spin-polarised): from 11 s (12 atoms, 320 k-points, light settings) to 66 s (24 atoms, 300 k-points) on 16 vCPUs (AMD EPYC), summing to 6.3 min.", "r²SCAN single point with band energies (24 atoms, 300 k-points, bands at 135 k-points, spin-polarised): 1.9 min on 16 vCPUs (AMD EPYC).", "Together these used 3.4 vCPU-hours."]}}